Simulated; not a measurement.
{"formula": "HfSi", "space_group": "Cmcm", "property": "Bader charges", "method": {"name": "r²SCAN, with Bader's analysis of the density", "program": "our DFT code", "known_error": "In our tests on over 100 crystals, our DFT code's and VASP's mean charges of an element differed by 0.01 e in the median, and by about 0.3 e at most, in perchlorates, where our DFT code's match a calculation with all the electrons."}, "notes": ["A Bader charge is not an oxidation state: in a salt it's usually smaller, and in an alloy it also counts how the atoms share the space.", "Our own script averages the atoms' charges, and gives any maximum of the density on a bond between two like atoms of a non-metal or metalloid to those atoms.", "Electrons between the atoms, as in an electride, count as an atom's unless the density has a maximum there.", "The values leave out spin–orbit coupling."], "structure": {"cell": {"a": 3.695, "b": 9.798, "c": 3.727}, "sites": [["Hf", "4c", 0, 0.146, 0.25], ["Si", "4c", 0, 0.4213, 0.25]], "relaxed_in": "r²SCAN", "starting_structure": "a calculated one from the Alexandria database"}, "values": {"mean_charges_e": {"Hf": 1.34, "Si": -1.34}, "mean_basin_volumes_Å3": {"Hf": 14.6, "Si": 19.1}}, "ground_state": {"method": "r²SCAN", "program": "our DFT code", "energy_above_hull_meV_per_atom": 0, "magnetic_order": "none"}, "run_times": {"this_property": ["Our DFT code, r²SCAN single point with Bader charges (4 atoms, 3,240 k-points): 26 s on 4 vCPUs (AMD EPYC)."]}}